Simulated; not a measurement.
{"film": "Mo3Si", "face": "Mo₃Si(110)", "precursor": "Mo(PF3)6", "co_reactants": ["SiH3N(CH3)2"], "about": "A calculated cycle of thermal atomic layer deposition (ALD), in growth on one face of the film itself, so it says nothing of nucleation on another material. Its values are calculated, and use a measurement only where they say so. The precursor and the process may never have been tried, and volatility wasn't calculated. * marks an adsorbed species, (g) a gas and (s) a solid. Formulas show which atoms are joined, and no multiple bonds.", "caveat": "In rev-vdW-DF2's tests of this slab with Cl, CO and an adatom, a finer k-mesh than the energies' moved an energy of adsorption by up to 0.008 eV (0.5%), a wider cell (where the site was the same) by 0.005 eV (0.3%), and more held layers by 0.05 eV (3.1%), where the percentages are of those energies' mean size.", "series": ["Thermal ALD on Mo₃Si(110) with SiH3N(CH3)2, in which the metal's precursor changes", "Thermal ALD on Mo₃Si(110) from Mo(PF3)6, in which the co-reactant changes", "Thermal ALD from Mo(PF3)6 and SiH3N(CH3)2, in which the film or its face changes"], "conditions": "Mo(PF3)6 at 10 Pa for 2 s, then SiH3N(CH3)2 at 100 Pa for 10 s, each followed by 5 s in vacuum.", "method": {"slab": "The slab was cut from the crystal at rev-vdW-DF2's lattice (a = 4.891 Å), and is 6.7 Å thick, with its lowest 44% of atoms held and Si outermost. In rev-vdW-DF2 it had the lowest surface energy of 15 endings of 5 low-index faces that aren't polar, each in its smallest cell, at chemical potentials midway between those of the film's equilibria with its two neighbouring solids.", "dft": "Plane-wave PAW DFT in our DFT code. Each adsorbed fragment and each step was calculated alone on a slab about 11 to 14 Å wide. Learned potentials proposed poses and paths, and rev-vdW-DF2 gave the structures and the adsorbates' harmonic vibrations. r²SCAN+rVV10, optB88-vdW and RPBE are single points on those. optB88-vdW is close kin to rev-vdW-DF2, so their agreement shows little. RPBE has no dispersion, and can leave a molecule unbound on those structures, which acts as a false barrier to its landing, so its kinetics means little for bulky precursors.", "network": "The steps were listed by rule: the loss of each ligand, the scissions of small fragments, chosen transfers of H and of ligands, and the ways to volatile products. A step outside that list may be faster. A metal complex or silane that any of our cycles doses is taken only in the pose in which it lands, even where a step makes it on the face. Some have a form that is lower by 0.2 to about 2 eV, so such a step can be far too slow. A larger ligand breaks down only by the one or two routes that a rough search with the learned potential PET-MAD found easiest, and takes H in one order. That choice matters: for one Ru precursor, adding other cycles' carbon fragments cut the growth 7 to 600 times, and the precursor's own deposition thousands of times.", "rates": "Harmonic transition-state theory, on the adsorbates' own modes less a saddle's lowest, with those under 50 cm⁻¹ raised to that, and ideal gases with their full entropy. There's no tunnelling, and equivalent paths count once. Diffusion and a molecule's landing in its adsorbed state are assumed to have no barrier. An atom joins or leaves a solid, with no barrier, as a bare adatom. On a flat face a lone one usually lies well above the solid, so the last ligand may leave more easily at a real step or island. A metal atom can also do so with one of the face's O, as at a kink, and in a further run with one halogen. Either can give etching, which may or may not be real. Where DFT's layers of a compound film's own elements, or of Al or Zn, gather into islands, atoms also pass straight between those and the solids, which can speed etching as well as growth, though a step's values are a lone adatom's. Other atoms first have to leave theirs.", "simulation": "Our own mean-field rate equations, with 15 sites a nm² and nothing fitted to measurements, ran from the clean face for up to 100 cycles. Residues can go on building up for thousands, so even a growth that isn't marked as still changing may later fall, or stop. By-products never return, one with a metal, Si or B but no C or H leaves no faster than its vapour pressure in that functional allows (where it isn't also a reactant, and the calculated solids and 100 Pa of O2 can make it up; RPBE's is often many powers of ten above the others', and can give false etching), and the face keeps its structure. In a cycle, residues stay on top and block the face, and a solid that their chemical potentials favour is only noted. The precursor was also run by itself, on the steps that all its cycles on this face share, and once more with its metal's carbides, nitrides, oxides and phosphides free to grow and one atomic layer of the film within reach. Any carbon of its own can also become graphite, with no barrier, in a third such run, and in no other. In those three its own O, and its N except on a nitride, are crowded as its other fragments are. No other solid has a surface of its own, so the model can miss the growth of an oxide that ends a real window. The cycles ended sooner only where they repeated exactly, or were very slow to integrate. Any others are marked as still changing if their deposit varied by over 5% plus 0.005 atoms a nm² in the last 30, unless they swing. A swing's mean can depend on the time steps. The metal and each calculated compound of the film's two elements can grow, with no barrier to nucleation or to mixing, though a bare metal atom reaches a compound only through its pure solid, and one atomic layer of the earlier film can react in each cycle, or in the whole of a reactant's run by itself. Many windows rest on that depth. Si or B that nothing takes up stays adsorbed, so its dose limits itself by assumption. Bare foreign adatoms that are under 1e-20 a site name no solid, unless the face also holds islands of them, or bare carbon chains.", "crowding": "A fragment's binding weakens as in DFT's layers of it, or of one with the same two or more atoms other than H, and steeply beyond the densest, which a small cell can make too sharp for a large ligand. Any other, and NH3, is raised by the layer's spreading pressure times its van der Waals footprint, and if it's volatile by at most its binding. Any attraction in DFT's layers is left out, unless single atoms gather into islands. A gas with a calculated vapour pressure counts as volatile above 1e-4 Pa, a sharp switch that can itself start or stop the growth. Only this cycle's own layers lend their curves, so another cycle on this face may crowd the same fragment differently. A molecule that may lie on top of the layer takes almost no room, so one that evaporates slowly can pile up past a layer. A metal complex's saddle is raised as its reactants are, and any other by the mean of its two sides. There are no hydrogen bonds between unlike species, so NH3 and H2O are hindered too much. In 5678 of our rev-vdW-DF2 calculations of a fragment or a saddle in a layer of another, made after this rule was chosen, the mean rise was 0.52 eV, and 0.80 eV by this rule, whose mean error was 0.50 eV (77% of the rises' mean size). 40% of those layers were of O, CO, Cl or F, and 75% on pure metals. A full layer can jam, since a step's products need their whole size in it, which can give a false lack of growth. Growth can be very sensitive to those sizes: making one residue 7% smaller cut one cycle's a hundredfold, and giving fragments that differ only in H their own sizes, in place of one, moved some onsets by over 200 K, in several functionals alike. The model also assumes that H crowds only H, that bare metal atoms crowd only each other, that a co-reactant's own O, N, halogen, Si, B, Al or Zn species crowd only each other (but for O beside a halide or oxide precursor), and that all the rest crowd each other. In DFT's layers those groups do crowd each other. The assumption stands in for a real layer's defects and for reactions on top of it, so the groups' amounts can add up to more than a real face holds. One further run has a single group. Where a layer was calculated in two cells, and its lone fragment binds more strongly in the wider one than in the narrower, that gain is left out, as is any smaller repulsion."}, "checks_against_measurements": ["This model missed our pass mark against published processes (70% of each outcome right, and temperatures within 50 K, better than guessing their median and 75% in order). So did an earlier version, whose cases guided its changes. It ran at its own doses, on flat faces, and is fitted to no case, but wasn't built blind to any. Growth counted, self-limited or not, at any temperature that the paper tried, unless one foreign solid stayed favoured. The figures are rev-vdW-DF2's. Its new cases are too few for a pass. Of 6 processes that grew the metal, it grew it in 3, but all of those are just old cases with one more dose. In 6 that grew an oxide or a nitride, it grew no metal, but nothing else either. For 7 precursors, its temperatures of decomposition were a mean 219 K from the published ones (42% of the absolute temperature; +162 K with its sign), or 120 K (23%; +40 K) if their carbon can become graphite, against 85 K for guessing their median. Many of the published ones are only upper bounds, and one is disputed. On the old cases, which are no test of the changes, it grew the metal in 19 of the 24 that did (RPBE in 4, and rev-vdW-DF2 in 2 if every adsorbate crowds every other), and wrongly in 3 of the 11 that didn't. It was off by 78 K (16%; +58 K) in 18 lowest reported temperatures of growth, against 47 K for guessing, and by 267 K (50%; +255 K) in 8 of decomposition, or 126 K (24%; +37 K) with graphite, against 86 K. Temperatures outside 50 to 650 °C count as those ends, and without graphite 9 of the 15 precursors didn't decompose below 650 °C. Most of the processes that grew the metal burn the ligands of Ru, Rh or Ir, and none confirms the model's growth from a chloride, or of a silicide or an aluminide.", "Against the tabulated enthalpies of 26 whole reactions of 12 precursors (halides, carbonyls and RuO₄), for each molecule of precursor, the mean absolute error was 1.57 eV (47% of the mean size) in rev-vdW-DF2, 1.59 (47%) in r²SCAN+rVV10, 1.94 (57%) in optB88-vdW and 1.76 (52%) in RPBE. Every one was too far uphill in every method, so the methods' spread doesn't show this error. VASP repeated three of them in all but RPBE, and was a further 0.05 to 0.36 eV uphill (2% to 13% of the error). In rev-vdW-DF2, 93 differences between them of over 0.3 eV (5.1 on average) were 15% off, and 95% had the right sign. So rev-vdW-DF2 missed our pass mark (0.5 eV and 15%). For 3 that burn two precursors' ligands, the mean absolute error was 5.53 eV (8.9% of the mean size) in rev-vdW-DF2, 4.46 (7.1%) in r²SCAN+rVV10, 5.67 (9.1%) in optB88-vdW and 4.88 (7.8%) in RPBE. So rev-vdW-DF2 missed our pass mark (the same).", "Against 15 barriers of small molecules on Ru, Rh, Ir and NiAl, derived from measurements (three are those of functionals that match molecular beams, one of them RPBE), the mean absolute error was 0.41 eV (46% of the mean size) in rev-vdW-DF2, 0.50 (55%) in r²SCAN+rVV10, 0.35 (39%) in optB88-vdW and 0.16 (18%) in RPBE. On average rev-vdW-DF2 put the 7 from the gas 0.56 eV (77%) too low, the 5 splittings on the surface 0.29 eV (31%) too low and the 3 recombinations 0.28 eV (22%) too high. In rev-vdW-DF2, 29 differences between them of over 0.2 eV (0.87 on average) were 58% off, and 86% had the right sign. So rev-vdW-DF2 missed our pass mark (0.2 eV and 25%, with differences under 50% off and 85% right in sign). RPBE met it. Trends between faces are barely tested. No measured case had a halogen, a precursor or a large ligand, or was on Mo or a silicide.", "Against 9 binding energies of H, O and small molecules on Ru, Rh and Ir, derived from measurements, the mean absolute error was 0.33 eV (29% of the mean size) in rev-vdW-DF2, 0.49 (43%) in r²SCAN+rVV10, 0.33 (29%) in optB88-vdW and 0.29 (25%) in RPBE. In rev-vdW-DF2, all of them were too strong. RPBE's error is mostly that of NH₃ and two alkanes, which it binds too weakly or not at all. In rev-vdW-DF2, 7 differences between them of over 0.2 eV (0.61 on average) were 25% off, and 100% had the right sign. So rev-vdW-DF2 missed our pass mark (0.2 eV and 25%, with differences under 50% off and 85% right in sign). Trends between faces are barely tested. No measured case had a halogen, a precursor or a large ligand, or was on Mo or a compound."], "this_network": {"fragments": 78, "steps": {"with a saddle": 111, "with no saddle on their lowest proposed path": 3, "dropped, since a fragment of theirs falls apart by itself": 1}, "layers": 19}, "how_steps_are_given": "Each functional's list is the reaction energy and the barrier (electronic, in eV), and log10 of the rate constant per second at 200, 300 and 400 °C. All are for the bare face, and count from reactants that lie apart, so crowding changes them. A rate is the constant times each reactant's coverage, and a landing's is for one site at its dose's pressure. The bonds and the prefactor are rev-vdW-DF2's, and the prefactor goes with the electronic barrier at 300 °C. The lists of fastest steps rank only scissions, chosen transfers and desorption, and not additions or most other reverse steps, which may be faster.", "cycle": {"simulation": "rev-vdW-DF2's at 400 °C", "outcome": "no growth of Mo3Si, with solid SiC favoured", "route": "A closed route for one unit of film, which doesn't run at any useful rate. It's pieced together from the commonest steps in any of that simulation's cycles, with a preference for taking up a co-reactant and for ordinary by-products.", "net": {"reaction": "3 Mo(PF3)6(g) + SiH3N(CH3)2(g) → Mo3Si(s) + 18 PF3(g) + CH3NCH2(g) + 2 H2(g)", "electronic energy, and free energy at 200, 300 and 400 °C with each gas at 1 bar, in eV": {"rev-vdW-DF2": [9.21, -5.5, -8.25, -10.95], "r²SCAN+rVV10": [13.2, -1.51, -4.26, -6.96], "optB88-vdW": [9.75, -4.96, -7.71, -10.41], "RPBE": [5.48, -9.23, -11.97, -14.68]}, "agreement": "The functionals agree on the sign at 300 °C, where they differ by up to 7.71 eV, or 96% of its mean size.", "by_other_methods": {"about": "Enthalpy at 298 K, partly from measurement. The gases and the solid's free atoms are in each method, in Gaussians, with rev-vdW-DF2's vibrations. The atoms condense by their elements' measured enthalpies of sublimation (CRC Handbook, 2000), and a compound forms from its elements in rev-vdW-DF2. It has no spin–orbit coupling, whose lowering of a heavy atom would put deposition further downhill. No rate or simulation uses it. Against the tabulated enthalpies of 12 reductions of gaseous halides and oxides by H₂, the mean absolute error was 0.46 eV (20% of the mean size) in ωB97M-V, 0.55 (23%) in ωB97M(2) and 0.35 (15%) in CCSD(T). So ωB97M-V missed our pass mark (0.5 eV and 15%). On the 26 reactions by which the slabs' methods were checked, the mean absolute error was 0.72 eV (21% of the mean size) in ωB97M-V, 0.85 (25%) in ωB97M(2) and 0.32 (9.4%) in CCSD(T). On the 3 that burn ligands, the mean absolute error was 1.68 eV (2.7% of the mean size) in ωB97M-V, 1.68 (2.7%) in ωB97M(2) and 0.32 (2.1%) in CCSD(T) (on the 1 that gave a value). No scored case had Rh or Ir.", "enthalpy_at_25_°C_eV": {"ωB97M-V": 6.7, "ωB97M(2)": 9.02}}}, "doses": [{"dose": "Mo(PF3)6", "sum": "3 Mo(PF3)6(g) + Si* → Mo3Si(s) + 18 PF3(g)", "steps": [{"step": "Mo(PF3)6(g) → Mo(PF3)6*", "times": "3", "rev-vdW-DF2": [-0.48, 0.0, 3.2, 2.6, 2.2], "r²SCAN+rVV10": [-0.65, 0.0, 3.5, 3.5, 3.4], "optB88-vdW": [-0.7, 0.0, 3.5, 3.5, 3.4], "RPBE": [0.36, 0.36, -5.8, -4.8, -4.2]}, {"step": "Mo(PF3)6* → Mo(PF3)5* + PF3*", "times": "3", "rev-vdW-DF2": [-1.04, 1.34, -0.6, 1.9, 3.6], "r²SCAN+rVV10": [-1.19, 1.45, -1.7, 0.9, 2.8], "optB88-vdW": [-0.98, 1.25, 0.4, 2.7, 4.3], "RPBE": [0.46, 1.54, -2.7, 0.1, 2.1], "bonds_at_the_saddle": "Mo–P 3.81 Å", "log10_prefactor": 13.6}, {"step": "Mo(PF3)5* → Mo(PF3)4* + PF3*", "times": "3", "rev-vdW-DF2": [-1.78, 0.01, 12.2, 12.3, 12.3], "r²SCAN+rVV10": [-1.74, 0.0, 12.4, 12.4, 12.4], "optB88-vdW": [-1.62, 0.01, 12.2, 12.2, 12.2], "RPBE": [-1.93, 0.0, 12.4, 12.4, 12.4], "bonds_at_the_saddle": "Mo–F 2.74 Å", "log10_prefactor": 12.3}, {"step": "Mo(PF3)4* → Mo(PF3)3* + PF3*", "times": "3", "rev-vdW-DF2": [-1.24, 0.91, 5.1, 6.8, 8.0], "r²SCAN+rVV10": [-1.21, 1.13, 2.8, 4.8, 6.3], "optB88-vdW": [-1.15, 0.83, 5.9, 7.4, 8.5], "RPBE": [-1.11, 0.76, 6.7, 8.1, 9.1], "bonds_at_the_saddle": "Mo–P 3.40 Å", "log10_prefactor": 14.8}, {"step": "Mo(PF3)3* → Mo(PF3)2* + PF3*", "times": "3", "rev-vdW-DF2": [0.13, 1.26, 0.7, 3.0, 4.7], "r²SCAN+rVV10": [0.24, 1.48, -1.6, 1.1, 3.1], "optB88-vdW": [0.15, 1.21, 1.2, 3.5, 5.0], "RPBE": [-0.1, 1.14, 2.0, 4.1, 5.6], "bonds_at_the_saddle": "Mo–P 3.37 Å", "log10_prefactor": 14.1}, {"step": "Mo(PF3)2* → Mo(PF3)* + PF3*", "times": "3", "rev-vdW-DF2": [0.06, 1.13, 2.0, 4.1, 5.6], "r²SCAN+rVV10": [0.17, 1.36, -0.4, 2.1, 3.9], "optB88-vdW": [0.07, 1.08, 2.6, 4.6, 6.0], "RPBE": [-0.04, 1.08, 2.6, 4.6, 6.0], "bonds_at_the_saddle": "Mo–P 3.21 Å", "log10_prefactor": 14.1}, {"step": "Mo(PF3)* → Mo* + PF3*", "times": "3", "note": "Its lowest proposed path had no saddle. Any further barrier is the height of a pose on that path over the lowest one.", "rev-vdW-DF2": [-0.04, 1.15, 2.4, 4.6, 6.1], "r²SCAN+rVV10": [-0.06, 1.32, 0.6, 3.1, 4.9], "optB88-vdW": [-0.01, 1.11, 2.8, 5.0, 6.5], "RPBE": [0.08, 1.02, 3.8, 5.8, 7.2], "log10_prefactor": 14.7}, {"step": "PF3* → PF3(g)", "times": "18", "rev-vdW-DF2": [1.44, 1.44, 2.2, 4.6, 6.3], "r²SCAN+rVV10": [1.68, 1.68, -0.4, 2.5, 4.5], "optB88-vdW": [1.43, 1.43, 2.2, 4.7, 6.4], "RPBE": [0.87, 0.87, 8.2, 9.7, 10.6], "log10_prefactor": 17.3}, {"step": "Mo* → Mo(s)", "times": "3", "reaction_energy_eV": {"rev-vdW-DF2": -1.19, "r²SCAN+rVV10": -1.27, "optB88-vdW": -1.19, "RPBE": -1.09}}, {"step": "3 Mo(s) + Si* → Mo3Si(s)", "reaction_energy_eV": {"rev-vdW-DF2": -0.87, "r²SCAN+rVV10": -1.03, "optB88-vdW": -0.8, "RPBE": -0.95}}]}, {"dose": "SiH3N(CH3)2", "sum": "SiH3N(CH3)2(g) → CH3NCH2(g) + 2 H2(g) + Si*", "steps": [{"step": "SiH3N(CH3)2(g) → SiH3N(CH3)2*", "rev-vdW-DF2": [-2.26, 0.0, 5.0, 4.9, 4.9], "r²SCAN+rVV10": [-2.46, 0.0, 5.0, 4.9, 4.9], "optB88-vdW": [-2.1, 0.0, 5.0, 4.9, 4.9], "RPBE": [-1.1, 0.0, 5.0, 4.9, 4.9]}, {"step": "SiH3N(CH3)2* → SiH2N(CH3)2* + H*", "rev-vdW-DF2": [0.24, 0.24, 10.7, 11.2, 11.5], "r²SCAN+rVV10": [0.29, 0.29, 10.2, 10.8, 11.2], "optB88-vdW": [0.26, 0.26, 10.5, 11.0, 11.4], "RPBE": [0.28, 0.28, 10.3, 10.9, 11.3], "bonds_at_the_saddle": "Si–H 2.33 Å", "log10_prefactor": 13.3}, {"step": "SiH2N(CH3)2* → SiHN(CH3)2* + H*", "rev-vdW-DF2": [0.35, 0.35, 9.4, 10.1, 10.6], "r²SCAN+rVV10": [0.38, 0.38, 9.0, 9.8, 10.3], "optB88-vdW": [0.36, 0.36, 9.2, 10.0, 10.5], "RPBE": [0.46, 0.46, 8.2, 9.1, 9.7], "bonds_at_the_saddle": "Si–H 2.53 Å", "log10_prefactor": 13.1}, {"step": "SiHN(CH3)2* → SiN(CH3)2* + H*", "rev-vdW-DF2": [0.27, 0.28, 10.6, 11.1, 11.5], "r²SCAN+rVV10": [0.28, 0.28, 10.5, 11.0, 11.4], "optB88-vdW": [0.44, 0.44, 8.8, 9.6, 10.2], "RPBE": [0.31, 0.31, 10.1, 10.8, 11.2], "bonds_at_the_saddle": "Si–H 2.46 Å", "log10_prefactor": 13.6}, {"step": "SiN(CH3)2* → N(CH3)2* + Si*", "rev-vdW-DF2": [-0.09, 0.21, 11.5, 11.9, 12.1], "r²SCAN+rVV10": [-0.09, 0.24, 11.2, 11.6, 11.9], "optB88-vdW": [-0.08, 0.2, 11.6, 12.0, 12.2], "RPBE": [-0.01, 0.14, 12.3, 12.5, 12.7], "bonds_at_the_saddle": "N–Si 2.77 Å", "log10_prefactor": 13.8}, {"step": "N(CH3)2* → CH3NCH2* + H*", "rev-vdW-DF2": [0.37, 0.94, 4.1, 5.6, 6.6], "r²SCAN+rVV10": [0.41, 1.01, 3.3, 5.0, 6.1], "optB88-vdW": [0.44, 1.02, 3.2, 4.9, 6.1], "RPBE": [0.55, 1.06, 2.8, 4.6, 5.8], "bonds_at_the_saddle": "C–H 1.56 Å", "log10_prefactor": 13.9}, {"step": "CH3NCH2* → CH3NCH2(g)", "rev-vdW-DF2": [1.68, 1.68, 1.1, 4.0, 6.1], "r²SCAN+rVV10": [1.74, 1.74, 0.4, 3.5, 5.6], "optB88-vdW": [1.66, 1.66, 1.2, 4.1, 6.2], "RPBE": [0.68, 0.68, 11.7, 12.8, 13.1], "log10_prefactor": 18.8}, {"step": "2 H* → H2*", "times": "2", "rev-vdW-DF2": [-0.2, 0.04, 13.0, 13.1, 13.1], "r²SCAN+rVV10": [-0.16, 0.1, 13.0, 13.1, 13.1], "optB88-vdW": [-0.27, 0.0, 13.0, 13.1, 13.1], "RPBE": [-0.3, 0.0, 13.0, 13.1, 13.1], "bonds_at_the_saddle": "H–H 1.39 Å", "log10_prefactor": 13.4}, {"step": "H2* → H2(g)", "times": "2", "rev-vdW-DF2": [0.38, 0.38, 11.6, 12.2, 12.5], "r²SCAN+rVV10": [0.45, 0.45, 10.9, 11.5, 12.0], "optB88-vdW": [0.32, 0.32, 12.2, 12.6, 12.9], "RPBE": [0.16, 0.16, 13.0, 13.1, 13.1], "log10_prefactor": 15.5}]}]}, "competing_reactions": {"fastest_steps_of_each_reactant_and_ligand": {"Mo(PF3)6*": [{"step": "Mo(PF3)6* → Mo(PF3)6(g)", "rev-vdW-DF2": [0.48, 0.48, 13.0, 13.1, 13.1], "r²SCAN+rVV10": [0.65, 0.65, 11.5, 12.5, 13.1], "optB88-vdW": [0.7, 0.7, 11.0, 12.0, 12.8], "RPBE": [-0.36, 0.0, 13.0, 13.1, 13.1], "log10_prefactor": 17.3}, {"step": "Mo(PF3)6* → Mo(PF3)5* + PF3*", "values": "as above"}], "SiH3N(CH3)2*": [{"step": "SiH3N(CH3)2* → SiH2N(CH3)2* + H*", "values": "as above"}, {"step": "SiH3N(CH3)2* → N(CH3)2* + SiH3*", "rev-vdW-DF2": [0.44, 1.54, -1.8, 1.0, 2.9], "r²SCAN+rVV10": [0.49, 1.66, -3.1, -0.1, 2.0], "optB88-vdW": [0.46, 1.52, -1.7, 1.1, 3.0], "RPBE": [0.46, 1.6, -2.4, 0.4, 2.5], "bonds_at_the_saddle": "N–Si 3.22 Å", "log10_prefactor": 14.5}, {"step": "SiH3N(CH3)2* → SiH3N(CH3)2(g)", "rev-vdW-DF2": [2.26, 2.26, -4.4, -0.3, 2.5], "r²SCAN+rVV10": [2.46, 2.46, -6.5, -2.0, 1.1], "optB88-vdW": [2.1, 2.1, -2.6, 1.1, 3.8], "RPBE": [1.1, 1.1, 7.9, 9.9, 11.2], "log10_prefactor": 19.6}], "PF3*": [{"step": "PF3* → PF2* + F*", "rev-vdW-DF2": [-0.15, 0.84, 3.9, 5.4, 6.5], "r²SCAN+rVV10": [-0.01, 0.97, 2.5, 4.3, 5.5], "optB88-vdW": [-0.16, 0.86, 3.6, 5.2, 6.3], "RPBE": [-0.2, 0.91, 3.1, 4.8, 6.0], "bonds_at_the_saddle": "P–F 2.01 Å", "log10_prefactor": 12.8}, {"step": "PF3* → PF3(g)", "values": "as above"}]}, "the_precursor_alone": {"about": "One dose and purge of the precursor on the clean face at 400 °C, in rev-vdW-DF2's simulation.", "gases_given_off_less_taken_up_per_nm2": {}, "left_on_each_nm2": {}}, "by_thermodynamics": {"about": "Each reactant's most favourable overall reaction by itself or with the film, whatever its rate, among the calculated solids and this network's gases, by rev-vdW-DF2's free energy at 300 °C.", "Mo(PF3)6": {"reaction": "9/2 Mo3Si(s) + Mo(PF3)6(g) → 17/4 Mo3P(s) + 7/4 MoP(s) + 9/2 SiF4(g)", "electronic energy, and free energy at 200, 300 and 400 °C with each gas at 1 bar, in eV": {"rev-vdW-DF2": [-14.88, -17.57, -18.08, -18.58], "r²SCAN+rVV10": [-14.8, -17.5, -18.01, -18.51], "optB88-vdW": [-15.12, -17.81, -18.32, -18.82], "RPBE": [-14.39, -17.09, -17.6, -18.1]}, "agreement": "The functionals agree on the sign at 300 °C, where they differ by up to 0.72 eV, or 4% of its mean size."}, "SiH3N(CH3)2": {"reaction": "53/16 Mo3Si(s) + SiH3N(CH3)2(g) → 19/16 Mo5Si3(s) + 1/4 Si3N4(s) + 2 Mo2C(s) + 9/2 H2(g)", "electronic energy, and free energy at 200, 300 and 400 °C with each gas at 1 bar, in eV": {"rev-vdW-DF2": [-1.66, -4.09, -4.44, -4.81], "r²SCAN+rVV10": [-1.33, -3.76, -4.12, -4.48], "optB88-vdW": [-1.66, -4.09, -4.44, -4.81], "RPBE": [-0.62, -3.06, -3.41, -3.78]}, "agreement": "The functionals agree on the sign at 300 °C, where they differ by up to 1.03 eV, or 25% of its mean size."}}, "decomposition_in_the_gas": {"method": "Single points in Gaussian bases in our DFT code, on PBE0-D3(BJ) structures, for the single steps that a search with the learned potential OrbMol-v2 found likeliest. Saddles have transition-state theory's rates, and bonds that break without one a ceiling, from rejoining at every collision. The rates are for 10 Pa of the vapour in 100 Pa of N2, and are forward ones alone, so less is lost where the products rejoin. Surfaces, chains and routes of several steps aren't counted, and can be far faster. Against 5 measured rates of silanes' and aluminium alkyls' eliminations at high pressure, the rates were off by a mean factor of 18.1 in ωB97M-V, 19.8 in PBE0-D3(BJ) and 86.0 in r²SCAN-D4. As free-energy barriers, in ωB97M-V, 8 differences between them of over 0.2 eV (0.68 on average) were 29% off, and 100% had the right sign. So ωB97M-V missed our pass mark (tenfold, with differences under 50% off and 85% right in sign). No transition metal's rate was checked, nor the slowing at low pressure. These rates aren't in the simulation.", "Mo(PF3)6": {"fastest_at_400_°C": "Mo(PF3)6 → Mo(PF3)5 + PF3", "log10 of a ceiling on the calculated channels' forward rate per second at 200, 300 and 400 °C": {"ωB97M-V": [0.9, 4.5, 6.5], "PBE0-D3(BJ)": [0.1, 3.7, 6.2], "r²SCAN-D4": [0.7, 4.3, 6.5], "ωB97M(2)": [-0.1, 3.6, 6.1]}}, "SiH3N(CH3)2": {"fastest_at_400_°C": "SiH3N(CH3)2 → SiHN(CH3)2 + H2", "log10 of the calculated channels' forward rate per second at 200, 300 and 400 °C": {"ωB97M-V": [-14.8, -9.8, -6.3], "PBE0-D3(BJ)": [-13.4, -8.7, -5.3], "r²SCAN-D4": [-12.9, -8.3, -4.9], "ωB97M(2)": [-15.8, -10.6, -7.0], "CCSD(T)": [-15.0, -10.0, -6.5]}}}}, "simulated_growth": {"about": "Simulated every 25 °C. Growth is the metal's atoms a nm² in the last cycle, and counts from 0.15. It's unlimited, as in chemical vapour deposition, if it's over 30 or if a dose of the precursor by itself still deposits over a quarter as much after 200 to 1,900 s of it, on the shared steps, which lack any traps or routes that this cycle's add. That deposit may then still be changing, by tenfold or more. What one reactant deposits otherwise is named at about that share, and etching is a net loss of the metal. Such rates assume an endless supply of gas. Self-limited growth needn't be saturated, since the cycle may clear the residues that stop a reactant by itself. A window is where growth is self-limited, the metal's share of the deposit is within 9 at.% of the film's, the precursor doesn't go on depositing with its residues, and no foreign solid is named. One is named only if it's favoured at the end of every dose (in unlimited growth, of the precursor's), among the elements and the incomplete set of compounds, nearly all binary, that were calculated. The face also has to hold over one atom a nm² of each of its foreign elements, even if only in whole ligands, so a solid may be favoured within a window too. Of several, the one that gains most for each of its atoms is named, though another may be more stable. All four functionals put every checked deposition from a halide, a carbonyl or RuO4 too far uphill, by about half of its enthalpy's mean size, so a lack of growth, or etching, may be false even where they agree.", "rev-vdW-DF2": {"outcomes": {"50 to 175 °C": "no growth of Mo3Si, with solid Si3N4 favoured", "200 to 650 °C": "no growth of Mo3Si, with solid SiC favoured"}, "°C": [100, 150, 200, 250, 300, 350, 400], "Mo in a cycle": [0, 0, 0, 0, 0, 0, 0], "Si in a cycle": [0, 0, 0, 0, 0, 0, 0], "Mo from the precursor alone": [0, 0, 0, 0, 0, 0, 0], "at_400_°C_where_the_cycles_give_no_growth": {"left_on_each_nm2": {"Si*": 17, "C2*": 6.6, "C*": 0.069}}}, "r²SCAN+rVV10": {"outcomes": {"50 to 200 °C": "no growth of Mo3Si, with solid Si3N4 favoured", "225 to 650 °C": "no growth of Mo3Si, with solid SiC favoured"}, "°C": [100, 150, 200, 250, 300, 350, 400], "Mo in a cycle": [0, 0, 0, 0, 0, 0, 0], "Si in a cycle": [0, 0, 0, 0, 0, 0, 0], "Mo from the precursor alone": [0, 0, 0, 0, 0, 0, 0], "at_400_°C_where_the_cycles_give_no_growth": {"left_on_each_nm2": {"Si*": 18, "C2*": 6.8}}}, "optB88-vdW": {"outcomes": {"50 to 150 °C": "no growth of Mo3Si, with solid Si3N4 favoured", "175 to 650 °C": "no growth of Mo3Si, with solid SiC favoured"}, "°C": [100, 150, 200, 250, 300, 350, 400], "Mo in a cycle": [0, 0, 0, 0, 0, 0, 0], "Si in a cycle": [0, 0, 0, 0, 0, 0, 0], "Mo from the precursor alone": [0, 0, 0, 0, 0, 0, 0], "at_400_°C_where_the_cycles_give_no_growth": {"left_on_each_nm2": {"Si*": 16, "C2*": 5.4, "C*": 0.23}, "most_limiting_step": "Mo(PF3)6* → Mo(PF3)5* + PF3*, in the dose and purge of Mo(PF3)6. Its barrier on the bare face is 1.25 eV. Made ten times faster both ways, it raises the growth a few cycles later from 8.6e-08 to 8.5e-07, the most of 34 tried that pile up no residue. Over the last 20 of 200 more cycles the mean growth is 7.8e-07 with that haste, and 7.8e-08 without."}}, "RPBE": {"outcomes": {"50 to 650 °C": "no growth of Mo3Si"}, "°C": [100, 150, 200, 250, 300, 350, 400], "Mo in a cycle": [0, 0, 0, 0, 0, 0, 0], "Si in a cycle": [0, 0, 0, 0, 0, 0, 0], "Mo from the precursor alone": [0, 0, 0, 0, 0, 0, 0], "at_400_°C_where_the_cycles_give_no_growth": {"left_on_each_nm2": {"Si*": 12}}}, "rev-vdW-DF2, if every adsorbate crowds every other": {"50 to 75 °C": "no growth of Mo3Si, with solid Si3N4 favoured", "100 to 650 °C": "no growth of Mo3Si"}}, "one_simulated_cycle": {"about": "Cycle 100 of rev-vdW-DF2's simulation at 400 °C, on each nm². Only the largest amounts are given.", "doses": [{"dose": "Mo(PF3)6", "gases_given_off_less_taken_up": {}, "left_after_its_purge": {"Si*": 17, "C2*": 6.6, "C*": 0.069}, "change_in_solids": {}}, {"dose": "SiH3N(CH3)2", "gases_given_off_less_taken_up": {"H2(g)": 0.0065}, "left_after_its_purge": {"Si*": 17, "C2*": 6.6, "C*": 0.069}, "change_in_solids": {}}]}, "simulated_window_up_to_400_°C": {"rev-vdW-DF2": "none", "r²SCAN+rVV10": "none", "optB88-vdW": "none", "RPBE": "none", "agreement": "No functional has one.", "rev-vdW-DF2, if every adsorbate crowds every other": "none"}}